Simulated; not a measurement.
{"formula": "GeSi", "space_group": "F-43m", "property": "point defect", "of": {"defect": "interstitial C"}, "method": {"name": "HSE06 supercell at one k-point, with the atoms relaxed from where r²SCAN left them after a search in PBEsol, and corrected for its size", "program": "VASP 6.6.1, with our DFT code for the band gap and the permittivities, and pydefect 0.10.1 for the correction", "known_error": "This sort of defect wasn't checked systematically, but donors' levels deeper than 0.1 eV were 0.3 eV from measured ones on average, and anion vacancies' 0.5 eV; those tests had no relaxation in the hybrid. This method failed a later check on impurities of many sorts, though it would have passed without the cases in Ge. It missed 11 of 52 measured levels, and we allowed at most a fifth. With each missed one put at a band edge, it was off by 17% of the gap on average, and a guess of mid-gap by 24%. That leaves out 54 more, which it hadn't settled or hadn't been run for. Of the 33 in hosts other than Ge it missed 2, and was off by 9%, against that guess's 24%."}, "notes": ["Each charge's spin was chosen at a k-point that splits degenerate levels, and in PBEsol unless another came close there, so a higher one may be the true one. Only its likeliest places were calculated, so a lower one may have been missed. Only the nearest neighbours are listed, so longer bonds may be left out."], "caution": "Some of these results are doubtful; see the notes after them.", "values": {}, "structure": {"cell": {"a": 5.545}, "sites": [["Ge", "4a", 0, 0, 0], ["Si", "4c", 0.25, 0.25, 0.25]], "relaxed_in": "r²SCAN", "starting_structure": "a calculated one from the Materials Project"}, "ground_state": {"method": "r²SCAN", "program": "our DFT code", "energy_above_hull_meV_per_atom": 13, "magnetic_order": "none"}, "notes_on_the_results": {"notes": ["Charges from +4 to −2 were calculated, in a supercell of 54 atoms whose images lie 11.8 Å apart. There, at one mean-value k-point, away from Γ, VASP relaxed 33 defect structures with PBEsol, and then, with r²SCAN, the best at each charge that the defect held. A relaxation stops, often at its first step in the second functional, once it is predicted to gain under 4 meV more in the first or 8 meV in the second, and that gain is counted. One that runs out of steps may have up to 50 meV left. The size correction (after Kumagai and Oba) uses a static permittivity of 13.0.", "The defect's levels aren't settled, since at a charge of +4 the whole cell rearranged. Started from the same rearrangement, the perfect supercell gains nothing that matters in PBEsol, so the rearrangement is the defect's own, and reaches too far for this cell. The study goes on without counting those runs of the defect, so none of the numbers below is settled.", "VASP then relaxed the perfect cell and six of the defect's structures in HSE06, on the same lattice. The perfect cell's atoms hardly moved. The valence-band top is the perfect cell's highest level, moved by r²SCAN's step from its k-point to the true top, and the gap of 1.1 eV is HSE06's by our DFT code.", "As the Fermi level rises through the gap, the defect's charge goes from +1 to 0, then −1. (+1/0) lies 0.38 eV above the valence-band top and 0.72 eV below the conduction-band bottom. (0/−1) lies 1.08 eV above the valence-band top and 0.02 eV below the conduction-band bottom.", "Counting from the valence-band top, the study from r²SCAN's energies, in the same gap, has (+1/0) at 0.33 eV; (0/−1) at 0.96 eV.", "At a charge of +1, with one unpaired electron and 59% of the atoms' spin on one C, it has 2 Si at 1.82 Å and 1 Ge at 1.89 Å, and one Ge atom has moved 0.8 Å away from it. At a charge of 0, it has 2 Si at 1.77 Å and 1 Ge at 1.86 Å. At a charge of −1, with one unpaired electron and 46% of the atoms' spin on one Ge, it has 2 Si at 1.76 Å and 1 Ge at 1.88 Å, and one Ge atom has moved 0.8 Å away from it.", "In HSE06 some of the charge is in a band at a charge of +4, so that state is left out.", "The defect's own relaxation in HSE06 gained 0.02 eV at +2, 0.01 eV at +1, 0.01 eV at 0, 0.03 eV at −1 and 0.01 eV at −2.", "At a charge of +1 the defect can capture an electron from the conduction-band bottom, which frees 0.72 eV. Its luminescence isn't settled, since its levels aren't, so these numbers are only for information. The atoms then move, by 1.4 amu^½ Å in mass-weighted distance, and give 0.14 eV to phonons, so the emission peaks at 0.58 eV. By the forces that set off that motion, the phonons' mean energy is 48 meV, and so the Huang–Rhys factor is 2.9. That makes the band 0.19 eV wide at half its height in the cold, and 0.23 eV at 300 K. The two states' parabolas cross 0.59 eV up, which is the classical barrier to capture without light. Any error in HSE06's gap passes into these energies.", "At a charge of +4 at least one starting structure didn't settle, or rearranged the whole cell, and is left out.", "Another form of this crystal is 5 meV per atom lower, so this one may be unstable to a distortion that this supercell can't hold.", "No functional gave this defect settled charges or levels, so there are none to compare.", "Across a series of dopants between the atoms in this crystal, r²SCAN and HSE06 agree on the trend of the levels that both give as values. Among 7 dopants, 25 pairs of those levels have the same charges and lie at least 5% of the gap apart in some functional, and both put 25 of these pairs in the same order. That leaves out any level that one of them doesn't settle, on which they may agree less. On whether a dopant can turn positive, negative, both or neither anywhere in the gap, they agree for 14 of the 14 whose stable charges both give. DD-RSH-CAM has too few of those levels to be compared.", "The remaining notes are on the crystal's structure and ground state.", "At its size, the gap in r²SCAN is typically 20 to 40% too narrow, by our tests, and can be under half the real one."]}, "run_times": {"this_property": ["Our DFT code, r²SCAN single point (2 atoms, 6×6×6 k-mesh): 2 s on 4 vCPUs (AMD EPYC 9R05).", "Our DFT code, HSE06 single point with band energies (2 atoms, 7×7×7 k-mesh, bands at 3 k-points): 6 s on 16 vCPUs (AMD EPYC).", "Our DFT code, r²SCAN single point with band energies (2 atoms, 432 k-points, bands at 4 k-points): 3 s on 4 vCPUs (Intel Xeon 6975P-C).", "Our DFT code, r²SCAN DFPT Γ-point phonons, permittivity and Born charges with their ground state (2 atoms, 7×7×7 k-mesh, 10×10×10 k-mesh for the density and further k-points of its own for the field's response): 12 s on 4 vCPUs (Intel Xeon 6975P-C).", "pydefect, finite-size charge corrections, 37 runs: 1 to 2 s each on 4 vCPUs (AMD EPYC), summing to 72 s.", "Its runs, timed or not, include those on the perfect crystal, and the semilocal search for the defect's structures."]}}